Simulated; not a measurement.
{"formula": "PtS2", "space_group": "P-3m1", "property": "point defect", "of": {"defect": "Cl on S's site"}, "method": {"name": "r²SCAN+rVV10 supercell at one k-point, searched from several starting structures in PBEsol, corrected for its size, and set against HSE06's band edges", "program": "VASP 6.6.1, with our DFT code for the band edges and the permittivity, and pydefect 0.10.1 for the correction"}, "notes": ["Charges from +1 to −1 were calculated, in a supercell of 54 atoms whose images lie 10.7 Å apart. There, at one mean-value k-point, away from Γ, VASP relaxed ten defect structures with PBEsol, and then, with r²SCAN+rVV10, the best at each charge that the defect held. A relaxation stops, often at its first step in the second functional, once it is predicted to gain under 4 meV more in the first or 8 meV in the second, and that gain is counted. One that runs out of steps may have up to 50 meV left. The size correction (after Kumagai and Oba) uses a static permittivity of 9.8 to 19.3 by axis.", "Cl₂ is taken as no richer than at 1000 K and 1 bar, and all else is at 0 K."], "caution": "Some of these results are doubtful; see the notes after them.", "values": {"host_band_gap_eV": 1.22, "stable_charges": [1, 0], "transition_levels": [{"charges": "+1/0", "above_valence_band_eV": 0.69, "below_conduction_band_eV": 0.54}], "formation_energy_with_fermi_level_at_valence_band_top_eV": {"+1": 0.79, "0": 1.47, "-1": 3.03}, "formation_energy_with_fermi_level_in_mid_gap_eV": 1.4, "growth_for_these_energies": {"favours_the_defect": "most", "chemical_potentials_from_elements_at_0_K_eV": {"Cl": -1.2, "S": -0.29}, "in_equilibrium_with": ["Cl₂ gas at 1000 K and 1 bar", "solid PtS from the Materials Project"]}, "unpaired_electrons": {"+1": 0, "0": 1}, "capture_of_a_carrier": {"charge_before": 0, "captures": "hole", "zero_phonon_line_eV": 0.68, "relaxation_energy_eV": 0.26, "mean_phonon_energy_meV": 25, "huang_rhys_factor": 10.2, "classical_barrier_to_nonradiative_capture_eV": 0.18, "emission_peak_if_radiative_eV": 0.43, "emission_width_at_300_K_eV": 0.28}}, "structure": {"cell": {"a": 3.552, "c": 5.128}, "sites": [["Pt", "1a", 0, 0, 0], ["S", "2d", "1/3", "2/3", 0.2391]], "relaxed_in": "r²SCAN+rVV10", "starting_structure": "a calculated one from the Open Quantum Materials Database"}, "ground_state": {"method": "r²SCAN+rVV10", "program": "our DFT code", "energy_above_hull_meV_per_atom": 0, "magnetic_order": "none"}, "notes_on_the_results": {"notes": ["Aligned by the mean electrostatic potential, HSE06's valence-band top lies 0.21 eV below r²SCAN+rVV10's, and its conduction-band bottom 0.23 eV above r²SCAN+rVV10's, whose gap is 0.78 eV with the supercell's settings. These values leave out spin–orbit coupling, which widens the ground state's gap by 0.05 eV. Unless it is said below, a deep level stays put while those edges move, so its depth changes by that edge's shift.", "No negative state was found to be stable in the gap (though the crossing (0/−1) lies only 0.33 eV inside the conduction band).", "At a charge of +1, it has 3 Pt at 2.48 Å, where S had 3 Pt at 2.39 Å. At a charge of 0, with one unpaired electron and 65% of the atoms' spin on one Pt and one S, it has 3 Pt at 2.45 to 2.78 Å, where S had 3 Pt at 2.39 Å.", "At a charge of 0 the defect can capture a hole from the valence-band top, which frees 0.68 eV. The atoms then move, by 3.5 amu^½ Å in mass-weighted distance, and give 0.26 eV to phonons, so the emission peaks at 0.43 eV. By the forces that set off that motion, the phonons' mean energy is 25 meV, and so the Huang–Rhys factor is 10. That makes the band 0.19 eV wide at half its height in the cold, and 0.28 eV at 300 K. The two states' parabolas cross 0.18 eV up, which is the classical barrier to capture without light. Any error in HSE06's gap passes into these energies. Stiff modes rule the phonons' mean energy, so the Huang–Rhys factor is a lower bound. In our tests in GaN, this method's emission peaks were 0.15 to 0.9 eV too low.", "At a charge of −1 the extra electrons spread widely from each of the search's usual starting structures that settled in PBEsol, whose conduction band lies too low. So three distorted starting structures were relaxed again at a k-point where that band lies 0.35 eV higher. The lowest structure that kept those electrons localised gave no such state back at the usual k-point, with its atoms held. A DX centre isn't ruled out.", "At a charge of −1, where it isn't stable, the last carriers may be the band's own, which only so small a cell holds near the defect. Only the nearest neighbours are listed, so longer bonds may be left out.", "The remaining notes are on the crystal's structure and ground state.", "The crystal's relaxation began in space group C2/m with 3 atoms in the primitive cell, and ended within 0.03 Å of the higher symmetry of space group P-3m1.", "At its size, the gap in r²SCAN+rVV10 is typically 20 to 40% too narrow, by our tests, and can be under half the real one."], "on_the_method": {"known_error": "Twenty donors' levels were 0.15 eV from measured ones on average, but the seven deeper than 0.1 eV were 0.4 off and the worst 1.4; formation energies were 0.5 eV off for Schottky and Frenkel pairs, nearly all in halides, and a like calculation of neutral oxygen vacancies was 0.8 eV off."}}, "run_times": {"this_property": ["Our DFT code, r²SCAN single point, 2 runs (3 atoms): 4 s (240 k-points) and 8 s (864 k-points) on 4 vCPUs.", "Our DFT code, r²SCAN single point with band energies, 3 runs (3 atoms, 450 k-points): from 4 s (bands at 47 k-points) to 7 s (bands at 232 k-points) on 4 vCPUs, summing to 15 s.", "Our DFT code, HSE06 single point with band energies (3 atoms, 288 k-points, bands at 3 k-points): 12 s on 16 vCPUs (AMD EPYC).", "Our DFT code, HSE06 single point (3 atoms, 288 k-points): 9 s on 16 vCPUs (Intel Xeon).", "Our DFT code, r²SCAN single point with band energies (3 atoms, 384 k-points, bands at 4 k-points): 4 s on 4 vCPUs (Intel Xeon).", "Our DFT code, r²SCAN DFPT Γ-point phonons, permittivity and Born charges with their ground state (3 atoms, 450 k-points, 1,323-point k-mesh for the density and further k-points of its own for the field's response): 48 s on 4 vCPUs (Intel Xeon).", "pydefect, finite-size charge corrections, 12 runs: 2 to 3 s each on 4 vCPUs (Intel Xeon), summing to 27 s.", "Its runs, timed or not, include those on the perfect crystal, and any on an element, but not those behind its hull of competing phases."]}}